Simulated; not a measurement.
{"formula": "In4Ga5Sn2", "space_group": "P2/m", "property": "electric field gradients and quadrupole couplings", "method": {"name": "r²SCAN", "program": "dft", "known_error": "In our tests on 74 crystals, 83 quadrupole couplings of various elements lay typically 10% from the measured ones, and within 25% four times in five, though small ones can be far off."}, "notes": ["The gradients are for atoms at rest. Vzz is the tensor's principal value of largest size. A coupling is the size of eQVzz/h, for the isotope's tabulated quadrupole moment Q (Stone, IAEA, INDC(NDS)-0833, 2021). A site's number counts its element's sites in the structure's order.", "Spin–orbit coupling is left out, which can move the gradients at and beside In and Sn. In our tests it moved some heavy elements' by next to nothing, and Bi's in Bi₂Se₃ by over half.", "The remaining notes are on the crystal's structure and ground state.", "r²SCAN puts grey tin, the reference for Sn, about 0.1 eV per atom too far below white tin, the metal (against the real difference in Mehl et al., arXiv:2010.07168). So a metal's formation energy can be about 0.1 eV too high for each Sn atom, as our fit to measured intermetallics also finds, with a wide scatter. That changes its energy above the hull only where elemental Sn is a competing phase."], "caution": "Some of these results are doubtful; see the notes after them.", "values": {"sites": {"In1": {"Vzz_1e21_V_per_m2": 3.2, "asymmetry": 0.87, "isotope": "115In", "quadrupole_coupling_size_MHz": 59.8, "highest_NQR_line_MHz": 9.32}, "In2": {"Vzz_1e21_V_per_m2": 7.46, "asymmetry": 0.07, "isotope": "115In", "quadrupole_coupling_size_MHz": 139, "highest_NQR_line_MHz": 23.2}, "Ga1": {"Vzz_1e21_V_per_m2": -5.27, "asymmetry": 0.84, "Vzz_axis": "towards a neighbouring Ga", "isotope": "69Ga", "quadrupole_coupling_size_MHz": 21.8, "highest_NQR_line_MHz": 12.1}, "Ga2": {"Vzz_1e21_V_per_m2": 2.31, "asymmetry": 0.18, "Vzz_axis": "along b", "isotope": "69Ga", "quadrupole_coupling_size_MHz": 9.56, "highest_NQR_line_MHz": 4.81}, "Ga3": {"Vzz_1e21_V_per_m2": 2.47, "asymmetry": 0.69, "Vzz_axis": "along b", "isotope": "69Ga", "quadrupole_coupling_size_MHz": 10.2, "highest_NQR_line_MHz": 5.5}, "Sn": {"Vzz_1e21_V_per_m2": -7.59, "asymmetry": 0.55}}}, "structure": {"cell": {"a": 6.811, "b": 4.272, "c": 9.246, "beta": 102.7}, "sites": [["In", "2m", 0.2306, 0, 0.8808], ["In", "2m", 0.3587, 0, 0.3434], ["Ga", "1b", 0, 0.5, 0], ["Ga", "2n", 0.077, 0.5, 0.2894], ["Ga", "2n", 0.405, 0.5, 0.1129], ["Sn", "2n", 0.2837, 0.5, 0.6144]], "relaxed_in": "r²SCAN", "starting_structure": "a calculated one from the Alexandria database"}, "ground_state": {"method": "r²SCAN", "program": "dft", "energy_above_hull_meV_per_atom": 108, "magnetic_order": "none"}, "notes_on_the_results": {"notes": ["By Löwdin's projections, Ga1's p orbital along the axis of Vzz holds 0.71 electrons, and the two across it 0.65 each on average; Ga2's p orbital along the axis of Vzz holds 0.66 electrons, and the two across it 0.67 each on average; Ga3's p orbital along the axis of Vzz holds 0.63 electrons, and the two across it 0.64 each on average. These counts move charge from anions to cations, so they compare only between sites with like neighbours, and to about 0.03 electron. In our tests an imbalance of under 0.2 electron followed the gradient poorly.", "At In1, In2 and Sn, a coarser mesh of k-points may change the gradient by up to a quarter, or by 0.04 × 10²¹ V/m² where it is small.", "Where the asymmetry is near 1, Vzz's sign and axis say little."]}, "run_times": {"this_property": ["r²SCAN single point with electric field gradients, 2 runs (11 atoms): 13 s (320 k-points) and 15 s (700 k-points) on 16 vCPUs (AMD EPYC).", "r²SCAN single point (11 atoms, 320 k-points): 18 s on 16 vCPUs (AMD EPYC).", "Together these used 12 vCPU-minutes."]}}